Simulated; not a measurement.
{"formula": "Ti5Ga4", "space_group": "P6_3/mcm", "property": "vacancy", "of": {"defect": "Ti vacancy", "site": ["Ti", "6g", 0.2807, 0, 0.25], "charge": 0}, "method": {"name": "r²SCAN supercell, relaxed in a fixed cell", "program": "dft", "known_error": "In 25 pure metals the vacancy's energy was 0.3 eV from the measured one on average and up to 1.1 eV off; no alloy or metallic compound was checked, and of magnetic compounds only two oxides, whose O vacancies were 0.3 and 0.9 eV too high."}, "notes": ["It is in a ferromagnetic supercell of 54 atoms that repeats every 9.5 Å.", "In the compound the chemical potential of Ti is at most its element's, and wherever it is lower, the vacancy costs less by as much.", "An element's sites are numbered in the order in which the structure lists them.", "The remaining notes are on the crystal's structure and ground state.", "r²SCAN can give a metal moments that are too large, or that the real one lacks, and can choose the wrong order."], "caution": "The crystal's structure or ground state is in some doubt; see the notes after the results.", "values": {"formation_energy_with_its_atom_put_in_its_element_eV": 1.36, "the_same_with_no_atom_moved_eV": 2.63, "element_as": "ω-Ti (space group P6/mmm, lower in r²SCAN than its usual form)", "change_of_net_moment_muB": -2.9}, "structure": {"cell": {"a": 7.831, "c": 5.423}, "sites": [["Ti", "4d", "1/3", "2/3", 0], ["Ti", "6g", 0.2807, 0, 0.25], ["Ga", "2b", 0, 0, 0], ["Ga", "6g", 0.6196, 0, 0.25]], "relaxed_in": "r²SCAN", "starting_structure": "a measured one from the Crystallography Open Database"}, "ground_state": {"method": "r²SCAN", "program": "dft", "energy_above_hull_meV_per_atom": 18, "magnetic_order": "ferromagnetic", "kind_of_order_is_decided_in_this_method": false}, "notes_on_the_results": {"notes": ["Of the sites that DFT relaxed, the cheapest is Ti2.", "Relaxing moves the nearest atoms: 7 Ga by between 0.55 Å inwards and 0.09 Å outwards. The distances that shorten by 0.4 Å or more, to under 3.6 Å, are 3 Ga–Ga from 3.27 to 2.79 Å and 3 Ga–Ga from 3.27 to 2.87 Å.", "A learned potential (PET-OMat) gave DFT its first guesses, and found no other low minimum by pushing the atoms around this vacancy. From the undistorted crystal, DFT reached the same energy. Also relaxed: Ti1, 1.14 eV higher (its largest move is Ga's 0.20 Å). That comparison is only on the relaxation's coarser k-points.", "The remaining notes are on the crystal's structure and ground state.", "The magnetic order is undecided, since the lowest states are too close to rank with confidence."]}, "run_times": {"this_property": ["The learned potential PET-OMat, relaxations of a supercell with a vacancy (53 atoms, 2 defect positions): 40 s on 16 vCPUs (AMD EPYC).", "r²SCAN relaxation in a fixed cell, 4 runs (3×3×3 k-mesh, spin-polarised): from 2.0 min (53 atoms, 5 steps) to 2.9 min (53 atoms, 7 steps) on 16 vCPUs (AMD EPYC), summing to 9.7 min.", "r²SCAN single point, 5 runs (spin-polarised): from 36 s (18 atoms, 588 k-points) to 6.6 min (53 atoms, 196 k-points) on 16 vCPUs (AMD EPYC), summing to 10 min.", "r²SCAN single point (18 atoms, 81 k-points, spin-polarised): 28 s on 4 vCPUs (AMD EPYC).", "Together these used 5.5 vCPU-hours.", "Its runs, timed or not, include those on the perfect crystal, but not any shared ones behind its element's energy."]}}